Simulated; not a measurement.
{"formula": "EuCr2B6", "space_group": "Immm", "property": "relaxed structure and formation energy", "method": {"name": "r²SCAN", "program": "dft", "known_error": "On magnetic metals in our tests, it missed measured formation enthalpies by 0.08 eV per atom and volumes by 2% on average. Its competing phases and elements may have used any of our builds. Put on one zero, their energies agreed within 0.13 meV per atom in nine of ten, but about one magnetic run in fifty ended in another state."}, "notes": ["A learned potential took the relaxation's first steps, and DFT finished it. No distortion of lower symmetry was looked for, except any that an order of spins or orbitals brings, so the crystal may be unstable against one.", "The hull is built from a list of measured and predicted phases of these elements, in the same method. Most of those were relaxed by a learned potential and then loosely by DFT, which in a few left the potential's cell as it was.", "In our tests the cohesive energies of 22 transition metals missed by 0.4 eV per atom on average, and a compound carries its elements' errors in proportion.", "The states at the Fermi level are averaged over about 0.1 eV.", "A label such as B1 counts that element's sites, in the structure's order.", "Our list of phases has no other structure of this formula, so none was compared.", "r²SCAN can give a metal moments that are too large, or that the real one lacks, and can choose the wrong order."], "caution": "Some of these results are doubtful; see the notes after them.", "values": {"formation_energy_eV_per_atom": -0.48, "energy_above_hull_meV_per_atom": 2, "cohesive_energy_eV_per_atom": 5.62, "band_gap_eV": 0.0, "states_at_fermi_level_per_eV_per_atom": 0.38, "unenhanced_sommerfeld_coefficient_mJ_per_K2_per_mol_of_atoms": 0.9, "density_g_per_cm3": 6.36, "volume_Å3_per_atom": 9.3, "magnetic_order": "antiferromagnetic", "kind_of_order_is_decided_in_this_method": false, "net_moment_μB_per_formula_unit": 0.0, "dimensions_of_bonding": 3, "is_polar": false, "nearest_neighbours_Å": {"B–B": 1.77, "Cr–B": 2.12, "Eu–B": 2.83}, "neighbours": {"Eu": "16 B (4 at 2.83, 8 at 2.84 and 4 at 2.96 Å), 2 Eu at 3.05 Å and 4 Cr at 3.25 Å", "Cr": "10 B (2 at 2.12 and 8 at 2.20 Å), 3 Cr (1 at 2.60 and 2 at 3.05 Å) and 2 Eu at 3.25 Å", "B1": "3 B (2 at 1.77 and 1 at 1.80 Å), 4 Cr at 2.20 Å and 2 Eu at 2.83 Å", "B2": "3 B at 1.77 Å, 3 Cr (1 at 2.12 and 2 at 2.20 Å) and 3 Eu (2 at 2.84 and 1 at 2.96 Å)"}, "lowest_mixture_of_other_formulas": [{"formula": "EuB4", "space_group": "P4/mbm", "share_of_atoms": 0.556, "formation_energy_eV_per_atom": -0.528, "structure_is_by_analogy": true}, {"formula": "CrB", "space_group": "I4_1/amd", "share_of_atoms": 0.444, "formation_energy_eV_per_atom": -0.424, "structure_is_from": "the Materials Project"}], "energy_above_that_mixture_meV_per_atom": 2}, "structure": {"cell": {"a": 3.052, "b": 6.575, "c": 8.344}, "sites": [["Eu", "2a", 0, 0, 0], ["Cr", "4j", 0.5, 0, 0.3439], ["B", "4h", 0, 0.1369, 0.5], ["B", "8l", 0, 0.2354, 0.3022]], "relaxed_in": "r²SCAN", "before_relaxation": {"source": "a calculated one from the Open Quantum Materials Database", "space_group": "Immm", "cell": {"a": 3.041, "b": 6.604, "c": 8.329}, "sites": [["Eu", "2a", 0, 0, 0], ["Cr", "4j", 0.5, 0, 0.3433], ["B", "4h", 0, 0.1358, 0.5], ["B", "8l", 0, 0.2341, 0.3019]]}}, "notes_on_the_results": {"notes": ["The formation energy is relative to distorted bcc Eu (antiferromagnetic in r²SCAN), antiferromagnetic bcc Cr and α-rhombohedral B.", "The relaxed crystal is itself among the listed phases, one built by analogy.", "r²SCAN puts Eu's filled 4f levels too high, which narrows the gap of a compound of divalent Eu or closes it, and its volume can be 5% too small. It also binds trivalent Eu too weakly, by about 0.6 eV for each Eu atom beyond its usual error, in our test against measurement. r²SCAN puts the magnetic metals Cr, Fe and Co too low in energy beside many of their compounds, so one that has been made can seem unstable, most of all where that element is among its competing phases. In our tests, the formation energies of CoSb, Co₂P, Zr₂Co, HfCo₂, FeGe, FeSi and Cr₃Si lay about 0.1 to 0.2 eV per atom above measured ones, but those of Pt's alloys with Cr or Fe (CrPt₃, FePt, FePt₃ and Fe₃Pt) lay about as far below.", "The magnetic order is undecided, since the lowest states are too close to rank with confidence."]}, "run_times": {"relaxation_and_ground_state": ["The learned potential PET-OMat, first guess at the structure, which DFT may not use (9 atoms): 8 s on 4 vCPUs (AMD EPYC).", "r²SCAN single point (9 atoms, 135 k-points, spin-polarised): 31 s on 4 vCPUs (Intel Xeon).", "r²SCAN relaxation, 6 runs (spin-polarised): from 7 s (9 atoms, 432 k-points, 6 steps) to 52 s (18 atoms, 216 k-points, 6 steps) on 16 vCPUs, summing to 2.9 min.", "r²SCAN single point, 8 runs (9 atoms, spin-polarised, light settings): from 19 s (540 k-points) to 33 s (640 k-points) on 4 vCPUs (Intel Xeon), summing to 3.1 min.", "r²SCAN single point, 17 runs (spin-polarised): from 5 s (18 atoms, 288 k-points, light settings) to 58 s (18 atoms, 540 k-points) on 16 vCPUs, summing to 5.8 min.", "r²SCAN relaxation (9 atoms, 432 k-points, spin-polarised, 11 steps): 1.8 min on 16 vCPUs (Intel Xeon).", "r²SCAN single point with band energies (18 atoms, 540 k-points, bands at 254 k-points, spin-polarised): 42 s on 16 vCPUs (Intel Xeon).", "Together these used 3.2 vCPU-hours."]}}